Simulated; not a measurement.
{"formula": "SrBi2Ta2O9", "space_group": "Cmc2_1", "property": "band gap under pressure", "method": {"name": "r²SCAN+rVV10, from cells of slightly less and more volume with the shape and atoms relaxed, at 0 K", "program": "dft", "known_error": "In our tests of r²SCAN on nine mostly stiff crystals without moments, the gap's dE/d ln V was on average 1.0 eV from the measured one and its dE/dP 7 meV per GPa, though a soft crystal's error per GPa can be many times that."}, "notes": ["The slopes leave out spin–orbit coupling, which can change them.", "The remaining notes are on the crystal's structure and ground state.", "A crystal with this formula and space group has been made, but this one began from another, predicted structure, and needn't have the same arrangement of atoms.", "Without spin–orbit coupling, a wide gap in r²SCAN+rVV10 of an oxide of Bi is typically within about 10% of the measured edge of absorption.", "With spin–orbit coupling a gap in r²SCAN+rVV10 is usually too narrow, so it needn't be nearer the real one than the gap without."], "caution": "Some of these results are doubtful; see the notes after them.", "values": {"gap_slope_with_pressure_meV_per_GPa": null, "gap_slope_with_log_volume_eV": null, "least_direct_gap_slope_with_log_volume_eV": null, "hydrostatic_bulk_modulus_GPa": null}, "structure": {"cell": {"a": 30.001, "b": 5.529, "c": 5.512}, "sites": [["Sr", "4a", 0, 0.2452, 0], ["Bi", "8b", 0.1978, 0.2712, 0.4362], ["Ta", "8b", 0.0691, 0.2536, 0.4998], ["O", "4a", 0, 0.2088, 0.4981], ["O", "8b", 0.0556, 0.499, 0.7497], ["O", "8b", 0.0685, 0.0012, 0.2477], ["O", "8b", 0.131, 0.3241, 0.4983], ["O", "8b", 0.2154, 0.39, 0.7851]], "relaxed_in": "r²SCAN+rVV10", "starting_structure": "a calculated one from the Alexandria database"}, "ground_state": {"method": "r²SCAN+rVV10", "program": "dft", "energy_above_hull_meV_per_atom": 120, "band_gap_eV": 2.67, "band_gap_with_spin_orbit_eV": 2.4, "magnetic_order": "none"}, "notes_on_the_results": {"notes": ["Under pressure the structure rearranges, with atoms moving by up to 0.19 Å, so the numbers that follow may be far off, and don't count as results. With 2% less and more volume (steps of 0.02 in ln V), and the shape and atoms relaxed, the pressure changes by +0.84 and −1.29 GPa, which is a bulk modulus of 53.1 GPa. Each 1% of volume changes a by 0.57%, b by 0.24% and c by 0.19%. The r²SCAN+rVV10 gap changes by +26 meV when squeezed and by +19 meV when stretched. Those make no single slope. The squeezed side alone gives a dE/d ln V of −1.30 eV and the stretched side 0.95, and neither counts as a result. The least direct gap changes by +18 meV when squeezed and by +24 meV when stretched. Those make no single slope. The squeezed side alone gives a dE/d ln V of −0.91 eV and the stretched side 1.19, and neither counts as a result.", "Its elastic constants didn't settle whether the structure is mechanically stable, and these results are for it with its symmetry kept.", "The remaining notes are on the crystal's structure and ground state.", "The crystal lies 120 meV per atom above another structure of this formula, a measured one (COD 1525918) in space group Cmc2_1 too but with its atoms arranged differently."]}, "run_times": {"this_property": ["r²SCAN+rVV10 relaxation in a fixed cell, 8 runs (28 atoms, 96 k-points): from 24 s (1 step) to 2.5 min (7 steps) on 16 vCPUs (AMD EPYC), summing to 9.2 min.", "r²SCAN+rVV10 single point with band energies, 3 runs (28 atoms, bands at 38 k-points): from 19 s (32 k-points) to 25 s (20 k-points) on 16 vCPUs (AMD EPYC), summing to 66 s.", "Together these used 2.8 vCPU-hours."]}}